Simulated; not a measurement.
{"formula": "SrAuScS3", "space_group": "Pnma", "property": "Mössbauer parameters", "of": {"nucleus": "197Au"}, "method": {"name": "r²SCAN", "program": "dft", "known_error": "Those of linear gold(I) were 11 to 38% too small, and those of square-planar gold(III) up to 1.9 mm/s off, most of all where the measured one is near zero."}, "notes": ["Spin–orbit coupling is left out, which can move the gradients at and beside Au. In our tests it moved some heavy elements' by next to nothing, and Bi's in Bi₂Se₃ by over half.", "The remaining notes are on the crystal's structure and ground state.", "The ground state's two gaps alone don't show whether spin–orbit coupling has inverted the bands."], "caution": "The crystal's structure or ground state is in some doubt; see the notes after the results.", "values": {"sites": {"Au": {"isomer_shift_mm_per_s": null, "quadrupole_splitting_mm_per_s": 2.47, "Vzz_1e21_V_per_m2": 23.3, "asymmetry": 0.1, "Vzz_axis": "at 71° to its shortest bond (to S)"}}}, "structure": {"cell": {"a": 13.314, "b": 3.891, "c": 10.046}, "sites": [["Sr", "4c", 0.2349, 0.25, 0.0572], ["Au", "4c", 0.0207, 0.25, 0.9], ["Sc", "4c", 0.0097, 0.25, 0.3314], ["S", "4c", 0.0967, 0.25, 0.5589], ["S", "4c", 0.3694, 0.25, 0.7502], ["S", "4c", 0.3669, 0.25, 0.3544]], "relaxed_in": "r²SCAN", "starting_structure": "a calculated one from the Open Quantum Materials Database"}, "ground_state": {"method": "r²SCAN", "program": "dft", "energy_above_hull_meV_per_atom": 105, "magnetic_order": "none"}, "notes_on_the_results": {"notes": ["The parameters are for atoms at rest. Velocities are for the γ ray of 77.3 keV. The splitting has the sign of eQVzz, for the ground level's tabulated quadrupole moment Q of +547 mb (Stone, IAEA, INDC(NDS)-0833, 2021).", "At Au the isomer shift comes out as −0.94 mm/s.", "By Löwdin's projections in the DFT code, Au's d orbitals hold 9.69 electrons, and dxy + dx²−y² − (dxz + dyz)/2 − dz² is −0.03, with z along the axis of Vzz. These counts move charge from anions to cations, so they compare only between sites with like neighbours, and to about 0.03 electron. A positive imbalance makes Vzz more positive, but uneven p orbitals, which aren't counted, often outweigh it.", "The isomer shift is against a source in Pt, from the density at the nucleus by a straight line that is fitted to the measured shifts of 12 sites. It misses those by nearly a fifth of their range, so the shift isn't given as a value.", "The remaining notes are on the crystal's structure and ground state.", "In r²SCAN, a gap as narrow as this crystal's is often half the real one, or less."]}, "run_times": {"this_property": ["r²SCAN single point with electric field gradients (24 atoms, 84 k-points): 52 s on 4 vCPUs (Intel Xeon).", "r²SCAN single point (24 atoms, 84 k-points): 27 s on 16 vCPUs (Intel Xeon).", "Together these used 11 vCPU-minutes."]}}